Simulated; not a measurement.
{"formula": "Ca3ScPt4", "space_group": "P4/mmm", "property": "orbital make-up of the electronic states", "method": {"name": "r²SCAN, with Löwdin's projections of the states", "program": "our DFT code", "known_error": "In our tests on 61 crystals, our DFT code and VASP agreed within 0.05 eV on a centre and 1 point on a share nine times in ten, but another choice of orbitals often changes a share by 10 to 60% of itself, and typically moves a centre by 0.1 eV, or by 0.3 for an early metal's d and 0.7 for a metal's p."}, "notes": ["Our DFT code projects the states on free atoms' orbitals, made orthogonal by Löwdin's method, and our own script averages over energy, so counts and shares are approximate.", "A shell's centre is the mean energy of the middle 80% of its filled states, over all its element's atoms, and its marks are the means around their 10% and 90% points. Its count includes its share of the bonds, so a formally empty shell has one too.", "Energies are from the Fermi level, and states are counted down to −12 eV, or −17 for Sc 3d. A shell may have gaps between its marks, so its centre is a mean and needn't be a level. Weight in a distant band can pull a mark far out, and the centre too.", "Densities of states are of both spins, and are converged to about 5%, except beside narrow peaks and in dips. Those at the Fermi level are averaged over about 0.1 eV, so beside a steep edge they take in its tail.", "The rest of the states lies in shells that aren't named, such as most elements' outer s, or in no orbital, as between the atoms. Most metals' empty p shells aren't projected on, so their neighbours' counts and shares take in part of that weight.", "The empty d shell of Ca is projected on for the shares, and not for the counts.", "The d shells of Ca and Sc are wide enough to take in part of the neighbours' states, so their weight in the filled states and at the Fermi level can be too high.", "These states are calculated without spin–orbit coupling, which would split Pt 5d."], "structure": {"cell": {"a": 3.375, "c": 14.067}, "sites": [["Ca", "1a", 0, 0, 0], ["Ca", "2g", 0, 0, 0.2528], ["Sc", "1b", 0, 0, 0.5], ["Pt", "2h", 0.5, 0.5, 0.128], ["Pt", "2h", 0.5, 0.5, 0.3946]], "relaxed_in": "r²SCAN", "starting_structure": "a calculated one from the Alexandria database"}, "values": {"filled_shells": {"Sc 3d": {"electrons_per_atom": 1.8, "centre_eV": -3.12, "lower_mark_eV": -4.8, "upper_mark_eV": -0.5}, "Pt 5d": {"electrons_per_atom": 9.4, "centre_eV": -2.95, "lower_mark_eV": -4.1, "upper_mark_eV": -1.8}}, "states_at_the_fermi_level_per_eV_per_atom": 0.38, "mean_states_per_eV_per_atom_in_ranges_from_the_fermi_level": {"−1.5 to 0 eV": 0.38, "−0.3 to 0 eV": 0.32, "0 to 0.3 eV": 0.41, "0 to 1.5 eV": 0.48}, "shares_at_the_fermi_level_percent": {"Pt 5d": 23, "Sc 3d": 21, "Ca 3d": 20, "the rest": 36}, "states_at_the_fermi_level_per_eV_per_atom_of_its_element": {"Ca 3d": 0.2, "Sc 3d": 0.64, "Pt 5d": 0.18}}, "ground_state": {"method": "r²SCAN", "program": "our DFT code", "energy_above_hull_meV_per_atom": 28, "magnetic_order": "none"}, "notes_on_the_results": {"notes": ["Within 1.5 eV of the Fermi level the density of states, per eV and atom and averaged over about 0.1 eV, is highest (0.76) at the upper end of that range. Within 1.5 eV of the Fermi level it is lowest (0.22) at −0.50 eV."]}, "run_times": {"this_property": ["Our DFT code, r²SCAN single point with density of states, 2 runs (8 atoms, 363 k-points, 1,805-point k-mesh for the density of states): 11 to 13 s each on 16 vCPUs (AMD EPYC).", "Of these, the runs added for the analysis of the shells (methods run: r²SCAN) used 3.5 vCPU-minutes.", "Of these, the runs added for the analysis of the Fermi level (methods run: r²SCAN) used 2.9 vCPU-minutes.", "A calculation may also rest on runs that weren't added for it."]}}